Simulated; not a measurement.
{"formula": "K3SbS4", "space_group": "Cmc2_1", "property": "relaxed structure and ground state", "method": {"name": "vdW-DF3-opt2", "program": "VASP 6.6.1", "in_general": "The crystal is relaxed with density functional theory in VASP, a plane-wave PAW code, using vdW-DF3-opt2, a nonlocal van der Waals functional, with spin. DFT starts from a learned potential's guess (PET-MAD or PET-OMat) where that lies near the starting structure, and from the starting structure too where the guess goes far. A few collinear magnetic orders are tried wherever a moment survives, and the relaxation keeps the starting symmetry unless such an order lowers it. All this is at 0 K, for perfectly ordered crystals, without zero-point energy, spin–orbit coupling or a Hubbard U. VASP gives the energies, forces and stresses, and our own optimiser moves the atoms and the cell, with the stress corrected for the finite cutoff."}, "values": {"volume_Å3_per_atom": 28.16, "density_g_per_cm3": 2.71, "formation_energy_eV_per_atom": -0.955, "band_gap_eV": 2.03, "least_direct_gap_eV": 2.03, "magnetic_order": "none"}, "structure": {"cell": {"a": 10.562, "b": 11.186, "c": 7.626}, "sites": [["K", "4a", 0, 0.205, 0], ["K", "8b", 0.2249, 0.4716, 0.0093], ["Sb", "4a", 0, 0.2546, 0.5007], ["S", "4a", 0, 0.0675, 0.3518], ["S", "4a", 0, 0.4132, 0.2929], ["S", "8b", 0.183, 0.2695, 0.6797]], "relaxed_in": "vdW-DF3-opt2", "starting_structure": "a measured one from the Crystallography Open Database", "before_relaxation": {"space_group": "Cmc2_1", "cell": {"a": 10.712, "b": 11.289, "c": 7.705}, "sites": [["K", "4a", 0, 0.2007, 0], ["K", "8b", 0.2232, 0.4699, 0.0078], ["Sb", "4a", 0, 0.2547, 0.4996], ["S", "4a", 0, 0.071, 0.3553], ["S", "4a", 0, 0.4091, 0.2957], ["S", "8b", 0.1778, 0.2692, 0.6748]]}}, "measured": ["Measured at an unlisted temperature: a = 10.712 Å, b = 11.289 Å and c = 7.705 Å (Bensch and Dürichen, Zeitschrift für Kristallographie - New Crystal Structures 212, 95, 1997; COD 8103946). The relaxed volume is 3.3% smaller. In the measured cell, the relaxed fractional coordinates put every atom within 0.07 Å of its measured place."], "notes_on_the_results": {"notes": ["Relaxed K₃SbS₄: space group Cmc2_1, 16 atoms in the primitive cell, 28.16 Å³ per atom, 2.71 g/cm³", "Neighbours: K1 has 7 S at 3.09 to 3.63 Å. K2 has 6 S at 3.15 to 3.41 Å [1 more S at 4.05 Å]. Sb has 4 S (2 at 2.37 and 2 at 2.38 Å) [SbS₄ tetrahedron]. S1 has 1 Sb at 2.38 Å and 4 K (1 at 3.09, 2 at 3.17 and 1 at 3.25 Å). S2 has 1 Sb at 2.38 Å and 5 K (2 at 3.17, 1 at 3.23 and 2 at 3.28 Å). S3 has 1 Sb at 2.37 Å and 5 K at 3.15 to 3.63 Å. The shortest K–K distance is 3.81 Å and K–Sb 3.85 Å.", "Formation energy: −0.955 eV per atom, from bcc K (space group Im-3m), rhombohedral Sb (space group R-3m) and orthorhombic S₈ (space group Fddd).", "Magnetism: no moments survive from a start with parallel spins.", "Band gap (vdW-DF3-opt2): 2.03 eV, direct, at Γ."]}, "run_times": {"this_calculation": ["VASP, vdW-DF3-opt2 single point, 2 runs (16 atoms): 74 s (16 k-points, spin-polarised, light settings) and 2.1 min (48 k-points) on 32 vCPUs.", "The learned potential PET-OMat, finite-difference Hessian to precondition DFT's relaxation (16 atoms): 9 s on 4 vCPUs (Intel Xeon).", "VASP, vdW-DF3-opt2 relaxation (16 atoms, 16 k-points, 6 steps): 5.7 min on 32 vCPUs (AMD EPYC).", "VASP, vdW-DF3-opt2 single point with band energies (16 atoms, 3×3×3 k-mesh, bands at 37 k-points): 3.5 min on 32 vCPUs (AMD EPYC).", "Together these used 6.7 vCPU-hours."]}}